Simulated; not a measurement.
{"property": "core-level binding energies and their shifts (XPS)", "surface": "bare NiSi(010), in the setting Pnma, whose b is the shortest axis", "species": "HfCp(NMe2)3 ((cyclopentadienyl)tris(dimethylamido)hafnium), adsorbed whole. 1 of its N is bonded to 1 Si of the surface; 1 of its N is bonded to 1 Ni of the surface.", "structure_from": "r²SCAN+rVV10 in our DFT code relaxed it, after a search with a learned potential. It's a structure in which the adsorbate stays whole, but not the lowest. In that functional it lies at -2.39 eV from the clean slab and the free adsorbate.", "series": ["Core levels after adsorption of compounds of Hf on bare NiSi(010), in the setting Pnma, whose b is the shortest axis, changing the ligands", "Core levels after adsorption of HfCp(NMe2)3 on bare silicides and aluminides, changing the compound"], "slab": "The slab was cut from the bulk crystal, with 5 atomic layers. The lowest 2 are held at the bulk's places. Its pattern was then repeated in a wider cell. Here its cell has 80 Ni, 80 Si, Hf, 11 C, 23 H and 3 N in all, on 2.26 nm², which makes 0.44 of the added species per nm². This five-layer slab takes a (1×2) distortion of up to 0.5 Å, which is calculated and not a measured one, and an adsorbate can change it. The clean face is metastable, as a rearranged form of a slab of 80 atoms lies about 0.1 eV lower in r²SCAN+rVV10.", "definition": "A binding energy is the energy that takes one electron out of that atom's core shell, with the other electrons relaxed and the nuclei held, as in the main line of an X-ray photoelectron spectrum (XPS). It counts from the Fermi level. For a shift from a gas, the clean face's work function is added. A shift is this line less the other, so that a positive one is a higher binding energy. Its initial-state part is the change in the depth of the shell's Kohn–Sham level without a hole, and its final-state part is the rest, which is negative where the hole is better screened. Satellites, multiplets and vibrations are left out.", "method": "Plane-wave PAW DFT in VASP 6.6.1, in r²SCAN, RPBE and PBEsol, all on that one structure, with a cutoff of 450 eV, real-space projectors, Gaussian smearing of 0.15 eV, a shifted 2×2 mesh, and the Coulomb kernel cut off across the vacuum. The PAW files are Ni, Si_GW, Hf_sv_GW, C, H and N_GW. Each energy is the difference of two self-consistent total energies, with and without the hole (ΔSCF). The hole is spherical and has no spin, and the rest of the core is frozen. The runs have no spin. The electron goes to the Fermi level. Our own classical correction, for a charge and its mirror image with the calculated dipole, takes out the repulsion of the hole's periodic images. Charges are Bader's, from critic2, and count the hole's own. They're only a rough guide to a shift, since a hole makes its atom's basin swell, and the border between two atoms of one element moves easily. So a species' gain of Bader electrons overstates what the hole draws from the slab, most of all where its atom is bonded to the surface. A bond here is a distance within about 0.4 Å of the sum of two covalent radii.", "scale": "The calculation gives only differences, so each functional is made to match one measured line of each element, which no shift depends on: Hf 4f7/2 at 14.2 eV from the Fermi level in hafnium (as given by the X-Ray Data Booklet); N 1s at 405.52 eV in NH3 gas (as given by Jana and Herbert, 2023); C 1s at 290.84 eV in CH4 gas (as given by Wang and Chong, 2025); Ni 2p3/2 at 852.8 eV from the Fermi level in NiAl (as given by Hsu et al., 1988); Si 2p3/2 at 107.1 eV in SiH4 gas (our estimate from the 107.3 eV that Ozaki et al., 2016 give for Si 2p, which we take for the doublet's centre).", "known_errors": "Our lab check was on faces of metals, clean and with atoms or small molecules. r²SCAN missed 19 measured shifts of the substrate's own top atoms by 0.07 eV on average, or 20% of their mean size (RPBE by 0.06 eV and PBEsol by 0.06 eV), and by 0.1 at most, and had the right sign in 15 of the 15 of 0.2 eV or more. It missed 34 binding energies by 0.20 eV on average, or 0.05% (RPBE by 0.26 eV and PBEsol by 0.27 eV), and by 0.7 at most. In a change of those from one species or surface to another it missed by 0.29 eV, or 23% of the changes' mean size. That met our own marks. It had no case like this one, with such a species on this sort of substrate, so these values' errors may be larger. A transition metal's own line in a compound is less sure: r²SCAN missed 6 measured shifts of Ti, Cr, Fe and Co between gases by 0.45 eV on average, or 18% (HSE06 by 0.30 eV). The scale of Hf and Ni is set in a metallic crystal, and carries over to other materials less well. On such scales r²SCAN's binding energies of gases were off from measurements by -0.1 to +0.1 eV for Sn, -1.2 to -0.3 eV for Ti, -1.1 to -0.3 eV for Cr, +0.3 to +0.4 eV for Fe and +0.2 to +0.9 eV for Co (at most 0.3%), and no other element was tested. A distance between such a line and another element's has that error too, and shifts between like compounds should be surer. On the molecules by which we chose the PAW files, r²SCAN's shifts differed on average from those of all-electron PySCF, whose whole core relaxes, by 0.04 eV for Hf (2%; 3 molecules; 0.25 eV in the final-state part alone), 0.04 eV for N (1%; 8 molecules; 0.02 eV in the final-state part alone), 0.05 eV for C (1%; 10 molecules; 0.03 eV in the final-state part alone), 0.08 eV for Ni (8%; 3 molecules; 0.23 eV in the final-state part alone) and 0.18 eV for Si (7%; 6 molecules; 0.11 eV in the final-state part alone). In tests on Al, Cu or Ru, a line moved by 0.02 eV on average and 0.07 at most with the holes twice as far apart, at the same coverage (6 holes, in PBEsol); by 0.01 eV on average and 0.02 at most with a finer k-mesh (6 holes, in PBEsol); by 0.04 eV on average and 0.14 at most with a cutoff of 600 eV and exact projectors (6 holes, in r²SCAN). At the top of a tall species the holes' distance moved one by 0.11 eV. No thicker slab of a metal was tested. No shift of a surface species from a free molecule was checked against measurements, and such a one also has the error of the face's vacuum level. The lines are for this coverage, and include the field of the species in the other cells. In three PBEsol tests outside metals, a quarter of the coverage moved a line by 0.14 to 0.37 eV, or 14 to 27% of the species' change to the vacuum level. A line also depends on its structure: bonds 0.02 Å shorter moved one molecule's Hf 4f by 0.22 eV.", "substrate": {"about": "Its own lines are of a hole in a supercell of 96 atoms of the bulk crystal, at the slab's calculated lattice. The scales' crystals have lattices of their own, so even a pure metal's line can differ a little from the one that sets its scale.", "binding_energy_eV": {"Ni 2p3/2": {"r²SCAN": 853.74, "RPBE": 853.68, "PBEsol": 853.66}, "Si 2p3/2": {"r²SCAN": 99.57, "RPBE": 99.68, "PBEsol": 99.77}}, "clean_face's_work_function_eV": {"r²SCAN": 4.72, "RPBE": 4.54, "PBEsol": 4.73}, "work_function_with_the_species_in_r²SCAN_eV": 3.63}, "lines": [{"line": "Hf 4f7/2", "atom": "Hf1", "which_is": "Hf in HfCp(NMe2)3, bonded to 3 N and 5 C", "atoms_like_it_with_itself": 1, "bond_lengths_ang": {"N": [2.03, 2.12, 2.26], "C": [2.54, 2.54, 2.56, 2.58, 2.58]}, "height_over_the_clean_face's_outermost_heavy_atom_ang": 3.0, "binding_energy_eV": {"r²SCAN": 16.19, "RPBE": 16.02, "PBEsol": 15.89}, "shifts": [{"from": "free HfCp(NMe2)3's Hf bonded to 3 N and 5 C", "eV": {"r²SCAN": 0.46, "RPBE": 0.32, "PBEsol": 0.45}, "initial-state_part_in_r²SCAN_eV": 2.58, "final-state_part_in_r²SCAN_eV": -2.12}], "in_r²SCAN": {"bader_charge_without_and_with_the_hole_e": [2.22, 2.0], "species'_gain_of_bader_electrons_with_the_hole": 0.86, "correction_for_the_hole's_images_already_included_eV": -0.01}}, {"line": "N 1s", "atom": "N2", "which_is": "N in HfCp(NMe2)3, bonded to 2 C and Hf, and to Si of the surface", "atoms_like_it_with_itself": 1, "bond_lengths_ang": {"C": [1.48, 1.48], "Hf": [2.26], "surface Si": [1.92]}, "height_over_the_clean_face's_outermost_heavy_atom_ang": 2.0, "binding_energy_eV": {"r²SCAN": 399.59, "RPBE": 399.56, "PBEsol": 399.7}, "shifts": [{"from": "free HfCp(NMe2)3's N bonded to 2 C and Hf (the mean of 3 such atoms, at 402.88 eV in r²SCAN, which lie from 402.71 to 402.98)", "eV": {"r²SCAN": 1.43, "RPBE": 1.28, "PBEsol": 1.35}, "initial-state_part_in_r²SCAN_eV": 3.46, "final-state_part_in_r²SCAN_eV": -2.03}], "in_r²SCAN": {"bader_charge_without_and_with_the_hole_e": [-1.48, -1.32], "species'_gain_of_bader_electrons_with_the_hole": 0.44, "correction_for_the_hole's_images_already_included_eV": -0.01}}, {"line": "C 1s", "atom": "C3", "which_is": "C in HfCp(NMe2)3, bonded to 3 H and N", "atoms_like_it_with_itself": 6, "bond_lengths_ang": {"H": [1.1, 1.1, 1.1], "N": [1.45]}, "height_over_the_clean_face's_outermost_heavy_atom_ang": 3.2, "binding_energy_eV": {"r²SCAN": 285.79, "RPBE": 285.77, "PBEsol": 285.73}, "shifts": [{"from": "free HfCp(NMe2)3's C bonded to 3 H and N", "eV": {"RPBE": -0.36, "PBEsol": -0.27}, "initial-state_part_in_r²SCAN_eV": 1.61, "final-state_part_in_r²SCAN_eV": -1.85}], "in_r²SCAN": {"bader_charge_without_and_with_the_hole_e": [0.33, -0.79], "species'_gain_of_bader_electrons_with_the_hole": 0.42, "range_of_the_like_atoms'_initial-state_shifts_from_this_one_eV": [-0.17, 0.41], "correction_for_the_hole's_images_already_included_eV": -0.03}}, {"line": "N 1s", "atom": "N4", "which_is": "N in HfCp(NMe2)3, bonded to 2 C and Hf, and to Ni of the surface", "atoms_like_it_with_itself": 1, "bond_lengths_ang": {"C": [1.47, 1.47], "Hf": [2.12], "surface Ni": [2.08]}, "height_over_the_clean_face's_outermost_heavy_atom_ang": 2.4, "binding_energy_eV": {"r²SCAN": 398.86, "RPBE": 398.88, "PBEsol": 399.02}, "shifts": [{"from": "free HfCp(NMe2)3's N bonded to 2 C and Hf (the mean of 3 such atoms, at 402.88 eV in r²SCAN, which lie from 402.71 to 402.98)", "eV": {"r²SCAN": 0.7, "RPBE": 0.59, "PBEsol": 0.68}, "initial-state_part_in_r²SCAN_eV": 2.76, "final-state_part_in_r²SCAN_eV": -2.06}], "in_r²SCAN": {"bader_charge_without_and_with_the_hole_e": [-1.23, -1.19], "species'_gain_of_bader_electrons_with_the_hole": 0.51, "correction_for_the_hole's_images_already_included_eV": -0.02}}, {"line": "N 1s", "atom": "N5", "which_is": "N in HfCp(NMe2)3, bonded to 2 C and Hf", "atoms_like_it_with_itself": 1, "bond_lengths_ang": {"C": [1.45, 1.45], "Hf": [2.03]}, "height_over_the_clean_face's_outermost_heavy_atom_ang": 3.0, "binding_energy_eV": {"r²SCAN": 398.13, "RPBE": 398.16, "PBEsol": 398.28}, "shifts": [{"from": "free HfCp(NMe2)3's N bonded to 2 C and Hf (the mean of 3 such atoms, at 402.88 eV in r²SCAN, which lie from 402.71 to 402.98)", "eV": {"r²SCAN": -0.03, "RPBE": -0.13, "PBEsol": -0.06}, "initial-state_part_in_r²SCAN_eV": 1.91, "final-state_part_in_r²SCAN_eV": -1.94}], "in_r²SCAN": {"bader_charge_without_and_with_the_hole_e": [-1.29, -1.2], "species'_gain_of_bader_electrons_with_the_hole": 0.47, "correction_for_the_hole's_images_already_included_eV": -0.03}}, {"line": "C 1s", "atom": "C6", "which_is": "C in HfCp(NMe2)3, bonded to H, 2 C and Hf", "atoms_like_it_with_itself": 5, "bond_lengths_ang": {"H": [1.08], "C": [1.41, 1.41], "Hf": [2.54]}, "height_over_the_clean_face's_outermost_heavy_atom_ang": 5.5, "doubt": "The hole draws much of an electron from the slab, although it lies over 4 Å above the surface. That state may be weak in a spectrum, whose main line would then lie higher.", "binding_energy_eV": {"r²SCAN": 285.3, "RPBE": 285.23, "PBEsol": 285.29}, "shifts": [{"from": "free HfCp(NMe2)3's C bonded to H, 2 C and Hf", "eV": {"r²SCAN": 0.09, "RPBE": -0.07, "PBEsol": 0.04}, "initial-state_part_in_r²SCAN_eV": 1.65, "final-state_part_in_r²SCAN_eV": -1.56}], "in_r²SCAN": {"bader_charge_without_and_with_the_hole_e": [-0.17, -1.28], "species'_gain_of_bader_electrons_with_the_hole": 0.7, "range_of_the_like_atoms'_initial-state_shifts_from_this_one_eV": [-0.08, 0.05], "correction_for_the_hole's_images_already_included_eV": -0.05}}, {"line": "Ni 2p3/2", "atom": "Ni7", "which_is": "surface Ni bonded to 4 Si, and to N of the species", "atoms_like_it_with_itself": 1, "bond_lengths_ang": {"Si": [2.34, 2.34, 2.36, 2.39], "species N": [2.08]}, "height_over_the_clean_face's_outermost_heavy_atom_ang": 0.4, "binding_energy_eV": {"r²SCAN": 853.06, "RPBE": 853.01, "PBEsol": 853.01}, "shifts": [{"from": "the substrate's own line", "eV": {"r²SCAN": -0.68, "RPBE": -0.67, "PBEsol": -0.65}, "initial-state_part_in_r²SCAN_eV": -0.59, "final-state_part_in_r²SCAN_eV": -0.09}], "in_r²SCAN": {"bader_charge_without_and_with_the_hole_e": [-0.26, 0.06], "correction_for_the_hole's_images_already_included_eV": 0.0}}, {"line": "Si 2p3/2", "atom": "Si8", "which_is": "surface Si bonded to 4 Ni and Si, and to N of the species", "atoms_like_it_with_itself": 1, "bond_lengths_ang": {"Ni": [2.34, 2.39, 2.42, 2.48], "Si": [2.51], "species N": [1.92]}, "height_over_the_clean_face's_outermost_heavy_atom_ang": 0.2, "binding_energy_eV": {"r²SCAN": 100.01, "RPBE": 100.07, "PBEsol": 100.17}, "shifts": [{"from": "the substrate's own line", "eV": {"r²SCAN": 0.44, "RPBE": 0.4, "PBEsol": 0.41}, "initial-state_part_in_r²SCAN_eV": 0.37, "final-state_part_in_r²SCAN_eV": 0.07}], "in_r²SCAN": {"bader_charge_without_and_with_the_hole_e": [0.67, -0.01], "correction_for_the_hole's_images_already_included_eV": 0.0}}], "agreement_of_the_functionals": {"shifts_whose_sign_they_agree_on": 6, "shifts_whose_sign_they_disagree_on": 0, "other_shifts_within_0.1_eV_of_zero_in_one_or_more": 2, "their_mean_span": "0.11 eV, or 21% of the shifts' mean size"}, "clean_face's_top_atoms'_binding_energies_in_r²SCAN_eV": ["Si bonded to 4 Ni and Si, 0.0 Å deep: 98.99", "Ni bonded to 4 Si, 0.0 Å deep: 852.90", "Si bonded to 5 Ni, 0.0 Å deep: 99.49", "Ni bonded to 5 Si, 0.1 Å deep: 852.82", "Ni bonded to 6 Si, 1.4 Å deep: 853.49", "Si bonded to 6 Ni and Si, 1.7 Å deep: 99.35", "Ni bonded to 6 Si, 2.0 Å deep: 853.55"], "structure": {"about": "In Å, with z along the outward normal. The atoms with lines are numbered, and the rest of the species and the slab's nearest atoms follow.", "cell_ang": [[15.057, 0.0, 0.0], [-1.294, 15.001, 0.0], [0.0, 0.0, 23.0]], "atoms": ["Hf1 0.00 0.00 0.00", "N2 -1.90 0.57 -1.07", "C3 1.75 -2.31 0.16", "N4 1.54 1.32 -0.63", "N5 0.35 -2.00 -0.06", "C6 0.60 -0.25 2.46", "Ni7 1.23 0.70 -2.59", "Si8 -1.11 0.60 -2.82", "C -0.70 1.56 1.91", "C -1.54 0.42 2.03", "C -0.74 -0.68 2.38", "C 0.62 1.14 2.19", "H -1.01 2.56 1.68", "H -2.61 0.42 1.94", "H -1.10 -1.69 2.54", "H 1.45 -0.86 2.69", "H 1.49 1.77 2.21", "C -2.82 -0.56 -0.83", "C -2.60 1.82 -0.69", "H -3.76 -0.43 -1.38", "H -2.37 -1.49 -1.18", "H -3.06 -0.65 0.23", "H -2.95 1.77 0.35", "H -1.95 2.69 -0.81", "H -3.47 1.97 -1.34", "C -0.47 -3.13 0.32", "H 2.39 -1.45 -0.09", "H 1.94 -2.60 1.20", "H 2.08 -3.13 -0.49", "H -0.28 -3.43 1.36", "H -1.54 -2.92 0.21", "H -0.25 -4.00 -0.32", "C 2.94 1.27 -0.17", "C 1.08 2.70 -0.48", "H 3.55 1.98 -0.75", "H 3.01 1.54 0.88", "H 3.37 0.28 -0.32", "H 1.26 3.09 0.53", "H 0.02 2.80 -0.72", "H 1.61 3.36 -1.18", "Ni -4.80 2.82 -3.05", "Si 1.14 -0.46 -4.62", "Si 3.34 -0.19 -3.14", "Ni -2.35 -2.88 -3.11", "Si 1.35 2.32 -4.35", "Ni -0.05 -1.54 -3.02", "Ni -0.91 2.49 -4.31", "Si 2.38 4.27 -3.28", "Si -4.93 0.62 -3.24", "Ni -2.97 1.00 -4.40", "Ni 3.35 2.15 -3.24", "Si -1.94 -1.13 -4.43", "Si 2.27 -2.72 -3.14", "Si -1.44 4.35 -3.00", "Si -0.23 -3.86 -3.14", "Ni -4.26 -1.28 -4.44", "Si -4.55 -3.19 -3.05", "Si 5.69 1.06 -3.12", "Ni 3.43 -4.73 -3.09", "Si -3.13 3.31 -4.48", "Si -1.56 0.94 -6.23"]}, "run_times": ["the ground state of a slab in VASP, in PBEsol and then RPBE and then r²SCAN (198 atoms): 2,469 s on 32 vCPUs (Intel Xeon).", "a core hole of a slab in VASP, in PBEsol and then RPBE and then r²SCAN, 8 runs (198 atoms): 2,355 to 4,267 s each on 32 vCPUs (AMD EPYC, Intel Xeon)."]}